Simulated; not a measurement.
{"formula": "YPdIn", "space_group": "P-62m", "property": "relaxed structure and formation energy", "method": {"name": "r²SCAN", "program": "dft", "known_error": "On alloys and other crystals with few anions or none in our tests, it missed measured formation enthalpies by 0.05 eV per atom and volumes by 1.5% on average."}, "notes": ["A learned potential took the relaxation's first steps, and DFT finished it. No distortion of lower symmetry was looked for, except any that an order of spins or orbitals brings, so the crystal may be unstable against one.", "The hull is built from a list of measured and predicted phases of these elements, in the same method. Most of those were relaxed by a learned potential and then loosely by DFT, which in a few left the potential's cell as it was.", "In our tests the cohesive energies of 22 transition metals missed by 0.4 eV per atom on average, and a compound carries its elements' errors in proportion.", "The states at the Fermi level are averaged over about 0.1 eV.", "A label such as Pd1 counts that element's sites, in the structure's order."], "caution": "Some of these results are doubtful; see the notes after them.", "structure": {"cell": {"a": 7.698, "c": 3.816}, "sites": [["Y", "3f", 0.4078, 0, 0], ["Pd", "1a", 0, 0, 0], ["Pd", "2d", "1/3", "2/3", 0.5], ["In", "3g", 0.7409, 0, 0.5]], "relaxed_in": "r²SCAN", "before_relaxation": {"source": "a calculated one from the Materials Project", "space_group": "P-62m", "cell": {"a": 7.704, "c": 3.818}, "sites": [["Y", "3f", 0.4073, 0, 0], ["Pd", "1a", 0, 0, 0], ["Pd", "2d", "1/3", "2/3", 0.5], ["In", "3g", 0.7402, 0, 0.5]]}}, "values": {"formation_energy_eV_per_atom": -0.903, "energy_above_hull_meV_per_atom": 0, "cohesive_energy_eV_per_atom": 4.44, "band_gap_eV": 0.0, "states_at_fermi_level_per_eV_per_atom": 0.76, "unenhanced_sommerfeld_coefficient_mJ_per_K2_per_mol_of_atoms": 1.79, "density_g_per_cm3": 7.89, "volume_Å3_per_atom": 21.76, "magnetic_order": "none", "dimensions_of_bonding": 3, "is_polar": false, "nearest_neighbours_Å": {"Pd–In": 2.76, "Y–Pd": 3.01}, "neighbours": {"Y": "5 Pd (4 at 3.01 and 1 at 3.14 Å) and 6 In (2 at 3.20 and 4 at 3.35 Å)", "Pd1": "6 In at 2.76 Å and 3 Y at 3.14 Å", "Pd2": "3 In at 2.89 Å and 6 Y at 3.01 Å", "In": "4 Pd (2 at 2.76 and 2 at 2.89 Å) and 6 Y (2 at 3.20 and 4 at 3.35 Å)"}, "shortest_distances_of_other_pairs_Å": {"In–In": 3.45, "Y–Y": 3.82, "Pd–Pd": 3.82}, "lowest_mixture_of_other_formulas": [{"formula": "Y3Pd2In4", "space_group": "P-6", "share_of_atoms": 0.5, "formation_energy_eV_per_atom": -0.817, "structure_is_by_analogy": true}, {"formula": "Y2Pd2In", "space_group": "P4/mbm", "share_of_atoms": 0.278, "formation_energy_eV_per_atom": -0.922, "structure_is_from": "the Materials Project"}, {"formula": "YPd2In", "space_group": "P6_3/mmc", "share_of_atoms": 0.222, "formation_energy_eV_per_atom": -0.876, "structure_is_by_analogy": true}], "energy_above_that_mixture_meV_per_atom": -44}, "notes_on_the_results": {"notes": ["The formation energy is relative to hcp Y (ferromagnetic in r²SCAN, unlike the real metal; the moments lower it by about 40 meV per atom), fcc Pd (ferromagnetic in r²SCAN, unlike the real metal; the moments lower it by about 10 meV per atom) and tetragonal In.", "Learned potentials relaxed some other structures of this formula and put them higher, and DFT didn't calculate them, so one may still be lower. The nearest is in space group Pnma, and is estimated to lie about 30 meV per atom higher.", "The relaxed crystal is itself among the listed phases, one from the Materials Project, and the Materials Project or the COD lists a sample in its space group.", "No lower state came from starting with parallel or opposed spins."]}, "run_times": {"relaxation_and_ground_state": ["r²SCAN single point, 10 runs (9 atoms): from 7 s (225 k-points, light settings) to 58 s (225 k-points, spin-polarised, light settings) on 4 vCPUs (AMD EPYC), summing to 4.0 min.", "r²SCAN single point, 4 runs (18 atoms, spin-polarised, light settings): from 18 s (5×5×5 k-mesh) to 87 s (180 k-points) on 16 vCPUs, summing to 2.9 min.", "r²SCAN relaxation (9 atoms, 250 k-points, 7 steps): 93 s on 4 vCPUs (AMD EPYC).", "r²SCAN relaxation (9 atoms, 637 k-points, 5 steps): 25 s on 16 vCPUs (AMD EPYC).", "r²SCAN single point with band energies (9 atoms, 250 k-points, bands at 128 k-points): 11 s on 16 vCPUs (AMD EPYC).", "Together these used 77 vCPU-minutes."]}}